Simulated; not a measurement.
{"reaction": "WH6 + H2O → WH5(OH) + H2", "what": "Exchange of H in tungsten hexahydride with H2O, in the gas", "ligands": {"OH": "hydroxo"}, "about": "Each species is calculated as one uncharged molecule in vacuum, in its lowest form found, whatever its form in a real solid, liquid or vapour. Molecules are chosen to fill series, and some have never been made.", "series": ["Exchange of X in WX6 with H2O, in the gas"], "method": {"program": "The DFT code, in Gaussian basis sets, with all electrons and scalar relativity (X2C).", "structures": "Shapes, conformers and spins were searched with the learned potential OrbMol-v2. The lowest few of each spin were then relaxed in PBE0-D3(BJ), which also gave the harmonic vibrations. That used x2c-TZVPPall on C and H, and the energies' basis on other atoms.", "energies": "Single points on those structures, each with a search for lower electronic states, in x2c-TZVPPall (quadruple zeta from K on) with added diffuse functions, and with no counterpoise correction. Open shells are unrestricted, and so is a singlet where that lowers it. Each species has the spin that is lowest in ωB97M-V, which is the main method. ωB97M(2) is a double hybrid.", "CCSD(T)": "On restricted Hartree–Fock orbitals, in x2c-TZVPPall, plus MP2's change on going to x2c-QZVPPall with added diffuse functions. Hf to Hg instead have cc-pwCVTZ-PP and cc-pwCVQZ-PP, with core potentials. The valence is correlated, with any shells just under it, and the rest is frozen. It isn't extrapolated to a complete basis.", "thermal_terms": "An ideal gas at 1 bar, of rigid rotors with PBE0-D3(BJ)'s unscaled harmonic vibrations. The entropy of modes under about 100 cm⁻¹ is damped by Grimme's formula. Only one conformer counts, so entropies and free energies of floppy molecules are rough. All the methods share these terms, and the spin–orbit shift.", "charges_and_bond_orders": "Intrinsic charges and spin populations come from the DFT code's own form of intrinsic atomic orbitals, and bond orders are Wiberg–Mayer indices in similar orbitals.", "spin_orbit_coupling": "Its shift is that of self-consistent two-component PBE0, in a triple-zeta basis with spin–orbit core potentials on heavy atoms. A light degenerate radical has its first-order lowering instead, and a free F, Cl or Br atom has its hydride's shift plus that lowering (an atom's from the DFT code's built-in PBE atom)."}, "check_against_measurements": "This reaction counts as unchecked, as the check had too few cases like it. On 30 measured exchange enthalpies (nearly all the mean, per ligand, of replacing all of a centre's halides, methyls or hydrides with HF or water), ωB97M-V is off by a mean of 5 kJ/mol (11%), and passes the marks that were set beforehand.", "check_of_the_search": "Of 139 random reactions that were searched again, with 2.5 times the effort and other random starts, 0 of 263 species and 2 of 32 saddles came out over 4 kJ/mol lower. The largest fall in a barrier was 41 kJ/mol (13%). The reaction enthalpies moved by a mean of 0.1 kJ/mol (0.04%). That leaves out 1 whose repeat hadn't ended.", "products_less_reactants": {"enthalpy_at_298_K_kJ_per_mol": {"ωB97M-V": -144.1, "PBE0-D3(BJ)": -137.9, "r²SCAN-D4": -152.7, "ωB97M(2)": -149.3, "CCSD(T)": -146.9}, "agreement": "The 5 values agree on its sign. They span 15 kJ/mol, or 10% of ωB97M-V's.", "its_parts_kJ_per_mol": {"ωB97M-V electronic energy": -133.6, "spin–orbit shift": 0.9, "PBE0-D3(BJ) zero-point energy": -12.7, "heating to 298 K": 1.2}, "PBE0-D3(BJ)_entropy_at_298_K_J_per_mol_K": -21, "ωB97M-V_Gibbs_energy_at_1_bar_kJ_per_mol": {"298 K": -138, "500 K": -134, "700 K": -132}, "D3(BJ)_dispersion's_part_of_PBE0's_value_kJ_per_mol": -1.8}, "barrier": {"path": "One step, in the reactant's spin, in which one molecule of the co-reactant binds to the centre, and passes a hydrogen to the leaving ligand's donor atom. No other mechanism was searched, and one may be faster. Any complex of the two reactants isn't calculated here. Where a Lewis acid meets a base such as NH3 or H2O, the barrier from their complex can be higher by 100 kJ/mol or more.", "search": "It's the lowest found in 16 tries with the learned potential OrbMol-v2, refined in PBE0-D3(BJ). It was followed downhill to both sides in PBE0-D3(BJ) too.", "check_against_measurements": "This kind of step is unchecked, as the check had no such case. A check on 9 measured activation energies (of β-hydride elimination from alkyls of B, Al and Ga, and of the decay of SiH4, Si2H6 and GeH4) missed its marks, as only 5 gave a saddle in PBE0. With ωB97M-V added for such saddles, 9 of the same cases give one, and ωB97M-V is off by a mean of 10 kJ/mol (6.3%), and most on Si2H6, whose saddle lies under its products. Its changes between like molecules are 83% off, and too few are clear for a verdict.", "notes": ["The saddle lies below the separate reactants, which first bind to each other."], "from_the_separate_reactants_to_the_saddle_without_tunnelling": {"enthalpy_at_298_K_kJ_per_mol": {"ωB97M-V": -23.7, "PBE0-D3(BJ)": -31.7, "r²SCAN-D4": -39.4, "ωB97M(2)": -32.8, "CCSD(T)": -24.9}, "agreement": "The 5 values agree on its sign. They span 16 kJ/mol, or 66% of ωB97M-V's.", "its_parts_kJ_per_mol": {"ωB97M-V electronic energy": -18.9, "spin–orbit shift": 2.1, "PBE0-D3(BJ) zero-point energy": -1.1, "heating to 298 K": -5.9}, "PBE0-D3(BJ)_entropy_at_298_K_J_per_mol_K": -134, "ωB97M-V_Gibbs_energy_at_1_bar_kJ_per_mol": {"298 K": 16, "500 K": 44, "700 K": 70}, "D3(BJ)_dispersion's_part_of_PBE0's_value_kJ_per_mol": -4.6}, "saddle_in_PBE0-D3(BJ)": {"imaginary_wavenumber_cm⁻¹": 1194, "breaking": [{"bond": "O–H", "length_Å": 1.268, "order": 0.38}, {"bond": "W–H", "length_Å": 1.806, "order": 0.49}], "forming": [{"bond": "H–H", "length_Å": 1.046, "order": 0.37}, {"bond": "W–O", "length_Å": 2.081, "order": 0.52}], "moving_hydrogen's_intrinsic_charge_e": 0.26, "centre's_intrinsic_charge_e": 0.62, "atoms_Å": "W 0.000 0.000 0.000; H -0.223 -0.609 -1.563; H -1.399 -0.884 -0.281; H -1.325 0.523 0.876; H 0.427 -1.620 -0.071; H 1.365 -0.380 1.119; H -0.546 -1.005 1.185; O 1.021 1.734 0.532; H 1.406 0.665 1.093; H 0.628 2.361 1.143"}}, "rates": {"method": "Transition-state theory for this one path, with no tunnelling or recrossing, for a free precursor molecule in 100 Pa of the co-reactant. It's capped where the step or its reverse would outrun the collisions of hard spheres 5 Å across. Where the two bind by over about 90 kJ/mol, most of the precursor can be held as their complex, and reacts more slowly than this. It's the forward rate alone, in the high-pressure limit, so a small molecule at a reactor's pressure can be far slower, and a surface far faster. The rates aren't checked against measurements, and an error of 10 kJ/mol changes one 8-fold at 300 °C. The methods share their entropies, whose error can be tenfold too, and isn't in the spread.", "200 °C": {"log10_of_the_rate_per_s": {"ωB97M-V": 5.6, "PBE0-D3(BJ)": 6.5, "r²SCAN-D4": 7.0, "ωB97M(2)": 6.6, "CCSD(T)": 5.7}, "spread_across_methods_in_powers_of_ten": 1.4, "at the cap that the reactants' meeting sets": ["r²SCAN-D4"], "in_ωB97M-V": {"set_by": "the saddle", "ΔH_kJ_per_mol": -24, "log10_of_the_prefactor_of_exp(−ΔH/RT)_per_s": 3.0}}, "300 °C": {"log10_of_the_rate_per_s": {"ωB97M-V": 5.2, "PBE0-D3(BJ)": 5.9, "r²SCAN-D4": 6.7, "ωB97M(2)": 6.1, "CCSD(T)": 5.3}, "spread_across_methods_in_powers_of_ten": 1.4, "in_ωB97M-V": {"set_by": "the saddle", "ΔH_kJ_per_mol": -23, "log10_of_the_prefactor_of_exp(−ΔH/RT)_per_s": 3.1}}, "400 °C": {"log10_of_the_rate_per_s": {"ωB97M-V": 5.0, "PBE0-D3(BJ)": 5.6, "r²SCAN-D4": 6.2, "ωB97M(2)": 5.7, "CCSD(T)": 5.1}, "spread_across_methods_in_powers_of_ten": 1.2, "in_ωB97M-V": {"set_by": "the saddle", "ΔH_kJ_per_mol": -22, "log10_of_the_prefactor_of_exp(−ΔH/RT)_per_s": 3.3}}}, "species": [{"species": "WH6", "name": "tungsten hexahydride", "formula": "H6W", "spin": "singlet", "starts_relaxed": {"by the learned potential": 16, "by DFT, until clearly higher": 3}, "in_PBE0-D3(BJ)": {"bonds_to_the_centre": [{"ligand": "H", "count": 3, "distances_Å": {"W–H": 1.699}, "bond_order": 0.92, "relaxed_force_constant_N_per_m": 235, "ligand's_intrinsic_charge_e": -0.19}, {"ligand": "H", "count": 3, "distances_Å": {"W–H": 1.651}, "bond_order": 0.85, "relaxed_force_constant_N_per_m": 263, "ligand's_intrinsic_charge_e": -0.03}], "angles_degrees": {"H–W–H": [62, 67, 115, 119]}, "centre's_charge_e": {"intrinsic": 0.66, "Bader": 1.69}, "dipole_moment_D": 1.74, "highest_filled_level_eV": -8.52, "orbital_gap_eV": 6.14, "zero_point_energy_kJ_per_mol": 120.7, "entropy_at_298_K_J_per_mol_K": 251, "strongest_harmonic_infrared_bands_[cm⁻¹,km/mol]": [[888, 145], [1159, 102], [1996, 345], [2017, 117], [2118, 138]], "atoms_Å": "W 0.000 0.000 0.000; H 0.645 0.544 -1.475; H -1.331 -1.045 -0.154; H -0.179 1.207 1.184; H 1.511 -0.596 -0.298; H 1.021 -0.203 1.282; H 0.335 -1.541 0.488"}}, {"species": "H2O", "name": "water", "formula": "H2O", "smiles": "O", "spin": "singlet"}, {"species": "WH5(OH)", "name": "pentahydrido(hydroxo)tungsten", "formula": "H6OW", "spin": "singlet", "starts_relaxed": {"by the learned potential": 24, "by DFT, until clearly higher": 3}, "in_PBE0-D3(BJ)": {"bonds_to_the_centre": [{"ligand": "H", "count": 1, "distances_Å": {"W–H": 1.646}, "bond_order": 0.88, "relaxed_force_constant_N_per_m": 266, "ligand's_intrinsic_charge_e": -0.04}, {"ligand": "H", "count": 2, "distances_Å": {"W–H": 1.676}, "bond_order": 0.78, "relaxed_force_constant_N_per_m": 243, "ligand's_intrinsic_charge_e": -0.11}, {"ligand": "H", "count": 2, "distances_Å": {"W–H": 1.699}, "bond_order": 0.86, "relaxed_force_constant_N_per_m": 236, "ligand's_intrinsic_charge_e": -0.18}, {"ligand": "OH", "count": 1, "distances_Å": {"W–O": 1.854}, "bond_order": 1.03, "relaxed_force_constant_N_per_m": 461, "ligand's_intrinsic_charge_e": -0.29}], "angles_degrees": {"H–W–H": [61, 65, 68, 112, 118, 119, 120], "H–W–O": [84, 110, 128]}, "centre's_charge_e": {"intrinsic": 0.92, "Bader": 1.93}, "dipole_moment_D": 1.89, "highest_filled_level_eV": -8.0, "orbital_gap_eV": 5.67, "zero_point_energy_kJ_per_mol": 138.4, "entropy_at_298_K_J_per_mol_K": 288, "strongest_harmonic_infrared_bands_[cm⁻¹,km/mol]": [[2012, 98], [2026, 103], [2055, 102], [2073, 106], [3920, 193]], "atoms_Å": "W 0.000 0.000 0.000; H -1.275 1.024 0.190; H -1.439 -0.354 -0.782; H -0.317 -1.653 -0.234; H -0.338 1.098 -1.221; H 1.341 0.529 -0.898; O 0.280 0.337 1.802; H -0.214 0.884 2.414"}}, {"species": "H2", "name": "hydrogen", "formula": "H2", "smiles": "[H][H]", "spin": "singlet"}], "run_times": ["search over shapes, conformers and spins, with the learned potential OrbMol-v2, 4 runs (2 to 8 atoms): 10 to 21 s each on 4 vCPUs (AMD EPYC, Intel Xeon).", "PBE0-D3(BJ) relaxations and vibrations, in the DFT code, 4 runs (2 to 8 atoms): 3 to 245 s each on 4 vCPUs (AMD EPYC).", "single points in four functionals, with PBE0's charges and bond orders, in the DFT code, 5 runs (2 to 10 atoms): 10 to 131 s each on 4 vCPUs (AMD EPYC).", "PBE0 single points without and with spin–orbit coupling, in the DFT code, 5 runs (2 to 10 atoms): 3 to 11 s each on 4 vCPUs (AMD EPYC).", "CCSD(T) in a triple-zeta basis, and MP2 in a quadruple-zeta one, in the DFT code, 2 runs (7 to 8 atoms): 11 to 22 s each on 8 vCPUs (AMD EPYC).", "CCSD(T) in a triple-zeta basis, and MP2 in a quadruple-zeta one, in the DFT code, 2 runs (2 to 3 atoms): 3 s each on 4 vCPUs (AMD EPYC).", "search for the saddle point, with the learned potential OrbMol-v2 (10 atoms): 136 s on 4 vCPUs (AMD EPYC).", "PBE0-D3(BJ) saddle search and vibrations, in the DFT code (10 atoms): 405 s on 4 vCPUs (AMD EPYC).", "CCSD(T) in a triple-zeta basis, and MP2 in a quadruple-zeta one, in the DFT code (10 atoms): 15 s on 16 vCPUs (AMD EPYC)."]}